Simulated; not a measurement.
{"film": "Rh", "face": "Rh(100)", "precursor": "Rh(acac)3", "co_reactants": ["O2"], "abbreviations": {"Hacac": "acetylacetone (enol), C5H8O2", "acac": "acetylacetonate, C5H7O2"}, "about": "A calculated cycle of thermal atomic layer deposition (ALD), in growth on one face of the film itself, so it says nothing of nucleation on another material. Its values are calculated, and use a measurement only where they say so. The precursor and the process may never have been tried, and volatility wasn't calculated. * marks an adsorbed species, (g) a gas and (s) a solid. Formulas show which atoms are joined, and no multiple bonds.", "caveat": "In rev-vdW-DF2's tests of this slab with Cl, CO and an adatom, a finer k-mesh than the energies' moved an energy of adsorption by up to 0.01 eV (0.6%), a wider cell (where the site was the same) by 0.007 eV (0.4%), and more held layers by 0.02 eV (1.1%), where the percentages are of those energies' mean size.", "series": ["Thermal ALD on Rh(100) with O2, in which the metal's precursor changes", "Thermal ALD on Rh(100) from Rh(acac)3, in which the co-reactant changes", "Thermal ALD from Rh(acac)3 and O2, in which the film or its face changes"], "conditions": "Rh(acac)3 at 10 Pa for 2 s, then O2 at 100 Pa for 10 s, each followed by 5 s in vacuum.", "method": {"slab": "The slab was cut from the crystal at rev-vdW-DF2's lattice (a = 3.811 Å), and is 7.6 Å thick, with its lowest 60% of atoms held. In rev-vdW-DF2 its surface energy is 14% above that of the lowest face that was tried, (111).", "dft": "Plane-wave PAW DFT in our DFT code. Each adsorbed fragment and each step was calculated alone on a slab about 11 to 14 Å wide. Learned potentials proposed poses and paths, and rev-vdW-DF2 gave the structures and the adsorbates' harmonic vibrations. r²SCAN+rVV10, optB88-vdW and RPBE are single points on those. optB88-vdW is close kin to rev-vdW-DF2, so their agreement shows little. RPBE has no dispersion, and can leave a molecule unbound on those structures, which acts as a false barrier to its landing, so its kinetics means little for bulky precursors.", "network": "The steps were listed by rule: the loss of each ligand, the scissions of small fragments, chosen transfers of H and of ligands, and the ways to volatile products. A step outside that list may be faster. A metal complex or silane that any of our cycles doses is taken only in the pose in which it lands, even where a step makes it on the face. Some have a form that is lower by 0.2 to about 2 eV, so such a step can be far too slow. A larger ligand breaks down only by the one or two routes that a rough search with the learned potential PET-MAD found easiest, and takes H in one order. That choice matters: for one Ru precursor, adding other cycles' carbon fragments cut the growth 7 to 600 times, and the precursor's own deposition thousands of times.", "rates": "Harmonic transition-state theory, on the adsorbates' own modes less a saddle's lowest, with those under 50 cm⁻¹ raised to that, and ideal gases with their full entropy. There's no tunnelling, and equivalent paths count once. Diffusion and a molecule's landing in its adsorbed state are assumed to have no barrier. An atom joins or leaves a solid, with no barrier, as a bare adatom. On a flat face a lone one usually lies well above the solid, so the last ligand may leave more easily at a real step or island. A metal atom can also do so with one of the face's O, as at a kink, and in a further run with one halogen. Either can give etching, which may or may not be real. Where DFT's layers of a compound film's own elements, or of Al or Zn, gather into islands, atoms also pass straight between those and the solids, which can speed etching as well as growth, though a step's values are a lone adatom's. Other atoms first have to leave theirs.", "simulation": "Our own mean-field rate equations, with 15 sites a nm² and nothing fitted to measurements, ran from the clean face for up to 100 cycles. Residues can go on building up for thousands, so even a growth that isn't marked as still changing may later fall, or stop. By-products never return, one with a metal, Si or B but no C or H leaves no faster than its vapour pressure in that functional allows (where it isn't also a reactant, and the calculated solids and 100 Pa of O2 can make it up; RPBE's is often many powers of ten above the others', and can give false etching), and the face keeps its structure. In a cycle, residues stay on top and block the face, and a solid that their chemical potentials favour is only noted. The precursor was also run by itself, on the steps that all its cycles on this face share, and once more with its metal's carbides, nitrides, oxides and phosphides free to grow and one atomic layer of the film within reach. Any carbon of its own can also become graphite, with no barrier, in a third such run, and in no other. In those three its own O, and its N except on a nitride, are crowded as its other fragments are. No other solid has a surface of its own, so the model can miss the growth of an oxide that ends a real window. The cycles ended sooner only where they repeated exactly, or were very slow to integrate. Any others are marked as still changing if their deposit varied by over 5% plus 0.005 atoms a nm² in the last 30, unless they swing. A swing's mean can depend on the time steps. Bare foreign adatoms that are under 1e-20 a site name no solid, unless the face also holds islands of them, or bare carbon chains.", "crowding": "A fragment's binding weakens as in DFT's layers of it, or of one with the same two or more atoms other than H, and steeply beyond the densest, which a small cell can make too sharp for a large ligand. Any other, and NH3, is raised by the layer's spreading pressure times its van der Waals footprint, and if it's volatile by at most its binding. Any attraction in DFT's layers is left out, unless single atoms gather into islands. A gas with a calculated vapour pressure counts as volatile above 1e-4 Pa, a sharp switch that can itself start or stop the growth. Only this cycle's own layers lend their curves, so another cycle on this face may crowd the same fragment differently. A molecule that may lie on top of the layer takes almost no room, so one that evaporates slowly can pile up past a layer. A metal complex's saddle is raised as its reactants are, and any other by the mean of its two sides. There are no hydrogen bonds between unlike species, so NH3 and H2O are hindered too much. In 5678 of our rev-vdW-DF2 calculations of a fragment or a saddle in a layer of another, made after this rule was chosen, the mean rise was 0.52 eV, and 0.80 eV by this rule, whose mean error was 0.50 eV (77% of the rises' mean size). 40% of those layers were of O, CO, Cl or F, and 75% on pure metals. A full layer can jam, since a step's products need their whole size in it, which can give a false lack of growth. Growth can be very sensitive to those sizes: making one residue 7% smaller cut one cycle's a hundredfold, and giving fragments that differ only in H their own sizes, in place of one, moved some onsets by over 200 K, in several functionals alike. The model also assumes that H crowds only H, that bare metal atoms crowd only each other, that a co-reactant's own O, N, halogen, Si, B, Al or Zn species crowd only each other (but for O beside a halide or oxide precursor), and that all the rest crowd each other. In DFT's layers those groups do crowd each other. The assumption stands in for a real layer's defects and for reactions on top of it, so the groups' amounts can add up to more than a real face holds. One further run has a single group. Where a layer was calculated in two cells, and its lone fragment binds more strongly in the wider one than in the narrower, that gain is left out, as is any smaller repulsion."}, "checks_against_measurements": ["This model missed our pass mark against published processes (70% of each outcome right, and temperatures within 50 K, better than guessing their median and 75% in order). So did an earlier version, whose cases guided its changes. It ran at its own doses, on flat faces, and is fitted to no case, but wasn't built blind to any. Growth counted, self-limited or not, at any temperature that the paper tried, unless one foreign solid stayed favoured. The figures are rev-vdW-DF2's. Its new cases are too few for a pass. Of 6 processes that grew the metal, it grew it in 3, but all of those are just old cases with one more dose. In 6 that grew an oxide or a nitride, it grew no metal, but nothing else either. For 7 precursors, its temperatures of decomposition were a mean 219 K from the published ones (42% of the absolute temperature; +162 K with its sign), or 120 K (23%; +40 K) if their carbon can become graphite, against 85 K for guessing their median. Many of the published ones are only upper bounds, and one is disputed. On the old cases, which are no test of the changes, it grew the metal in 19 of the 24 that did (RPBE in 4, and rev-vdW-DF2 in 2 if every adsorbate crowds every other), and wrongly in 3 of the 11 that didn't. It was off by 78 K (16%; +58 K) in 18 lowest reported temperatures of growth, against 47 K for guessing, and by 267 K (50%; +255 K) in 8 of decomposition, or 126 K (24%; +37 K) with graphite, against 86 K. Temperatures outside 50 to 650 °C count as those ends, and without graphite 9 of the 15 precursors didn't decompose below 650 °C. Most of the processes that grew the metal burn the ligands of Ru, Rh or Ir, and none confirms the model's growth from a chloride, or of a silicide or an aluminide.", "The model also missed our pass mark on published processes for Co, Cu, Ni, Pt, W and four nitrides, with no silicide or aluminide among them. They were listed beforehand, but the model was then changed after runs on closely related cycles, and a few weren't calculated. In rev-vdW-DF2 it grew the metal in 13 of 15 that did (7 if every adsorbate crowds every other, and 4 in RPBE), though two of those were only a Cu precursor's own decomposition. The count stayed at 13 until more of nitrogen's steps were added, which made it 14, but that came after these results had been seen, so the gain is no test. It grew the metal in just 2 of 12 more that had been set aside as poorer tests. It grew a conducting nitride in 2 of 10 that did, and only from 450 °C. Of 28 that gave an oxide, another nitride or nothing, it wrongly grew the conductor in 11 (4 with that crowding), and nothing in 14. With O₂ or O₃ as the only co-reactant, all 12 processes of Co, Cu, Ni and W really gave oxides, but it gave the metal in 7. It was off by a mean 122 K (23% of the absolute temperature; +89 K with its sign) in 11 lowest reported temperatures of growth, most of all on the nitrides, against 79 K for guessing their median. In 11 temperatures of decomposition, many only bounds and none on Cu or Ni, it was off by 264 K (51%; +264 K), or 135 K (26%; +84 K) with graphite, against 66 K. Those figures count as 650 °C the 2 that didn't grow below that, and the 7 that didn't decompose (1 with graphite).", "Against the tabulated enthalpies of 26 whole reactions of 12 precursors (halides, carbonyls and RuO₄), for each molecule of precursor, the mean absolute error was 1.57 eV (47% of the mean size) in rev-vdW-DF2, 1.59 (47%) in r²SCAN+rVV10, 1.94 (57%) in optB88-vdW and 1.76 (52%) in RPBE. Every one was too far uphill in every method, so the methods' spread doesn't show this error. VASP repeated three of them in all but RPBE, and was a further 0.05 to 0.36 eV uphill (2% to 13% of the error). In rev-vdW-DF2, 93 differences between them of over 0.3 eV (5.1 on average) were 15% off, and 95% had the right sign. So rev-vdW-DF2 missed our pass mark (0.5 eV and 15%). For 3 that burn two precursors' ligands, the mean absolute error was 5.53 eV (8.9% of the mean size) in rev-vdW-DF2, 4.46 (7.1%) in r²SCAN+rVV10, 5.67 (9.1%) in optB88-vdW and 4.88 (7.8%) in RPBE. So rev-vdW-DF2 missed our pass mark (the same).", "Against 15 barriers of small molecules on Ru, Rh, Ir and NiAl, derived from measurements (three are those of functionals that match molecular beams, one of them RPBE), the mean absolute error was 0.41 eV (46% of the mean size) in rev-vdW-DF2, 0.50 (55%) in r²SCAN+rVV10, 0.35 (39%) in optB88-vdW and 0.16 (18%) in RPBE. On average rev-vdW-DF2 put the 7 from the gas 0.56 eV (77%) too low, the 5 splittings on the surface 0.29 eV (31%) too low and the 3 recombinations 0.28 eV (22%) too high. In rev-vdW-DF2, 29 differences between them of over 0.2 eV (0.87 on average) were 58% off, and 86% had the right sign. So rev-vdW-DF2 missed our pass mark (0.2 eV and 25%, with differences under 50% off and 85% right in sign). RPBE met it. Trends between faces are barely tested. No measured case had a halogen, a precursor or a large ligand, or was on Mo or a silicide.", "Against 9 binding energies of H, O and small molecules on Ru, Rh and Ir, derived from measurements, the mean absolute error was 0.33 eV (29% of the mean size) in rev-vdW-DF2, 0.49 (43%) in r²SCAN+rVV10, 0.33 (29%) in optB88-vdW and 0.29 (25%) in RPBE. In rev-vdW-DF2, all of them were too strong. RPBE's error is mostly that of NH₃ and two alkanes, which it binds too weakly or not at all. In rev-vdW-DF2, 7 differences between them of over 0.2 eV (0.61 on average) were 25% off, and 100% had the right sign. So rev-vdW-DF2 missed our pass mark (0.2 eV and 25%, with differences under 50% off and 85% right in sign). Trends between faces are barely tested. No measured case had a halogen, a precursor or a large ligand, or was on Mo or a compound."], "this_network": {"fragments": 74, "steps": {"with a saddle": 140, "with no saddle on their lowest proposed path": 1, "with an estimated top": 2}, "layers": 11}, "how_steps_are_given": "Each functional's list is the reaction energy and the barrier (electronic, in eV), and log10 of the rate constant per second at 200, 300 and 400 °C. All are for the bare face, and count from reactants that lie apart, so crowding changes them. A rate is the constant times each reactant's coverage, and a landing's is for one site at its dose's pressure. The bonds and the prefactor are rev-vdW-DF2's, and the prefactor goes with the electronic barrier at 300 °C. The lists of fastest steps rank only scissions, chosen transfers and desorption, and not additions or most other reverse steps, which may be faster.", "cycle": {"simulation": "rev-vdW-DF2's at 275 °C", "outcome": "self-limited growth", "its last cycle's balance for each Rh atom, to two figures, without traces but with side reactions, which an endless supply of gas can make huge": "Rh(acac)3(g) + 15 O2(g) → Rh(s) + 13 CO2(g) + 2.2 CO(g) + 2.4 H2(g) + 8.1 H2O(g)", "route": "One closed route along that cycle's net flows, for one unit of Rh. Others run beside it, so its net reaction needn't be the balance.", "net": {"reaction": "Rh(acac)3(g) + 69/4 O2(g) → Rh(s) + 15 CO2(g) + 21/2 H2O(g)", "electronic energy, and free energy at 200, 300 and 400 °C with each gas at 1 bar, in eV": {"rev-vdW-DF2": [-70.64, -75.08, -76.05, -77.01], "r²SCAN+rVV10": [-69.47, -73.91, -74.88, -75.84], "optB88-vdW": [-70.33, -74.78, -75.74, -76.71], "RPBE": [-70.82, -75.26, -76.22, -77.19]}, "agreement": "The functionals agree on the sign at 300 °C, where they differ by up to 1.34 eV, or 2% of its mean size.", "by_other_methods": {"about": "Enthalpy at 298 K, partly from measurement. The gases and the solid's free atoms are in each method, in Gaussians, with rev-vdW-DF2's vibrations. The atoms condense by their elements' measured enthalpies of sublimation (CRC Handbook, 2000), and a compound forms from its elements in rev-vdW-DF2. It has no spin–orbit coupling, whose lowering of a heavy atom would put deposition further downhill. No rate or simulation uses it. Against the tabulated enthalpies of 12 reductions of gaseous halides and oxides by H₂, the mean absolute error was 0.46 eV (20% of the mean size) in ωB97M-V, 0.55 (23%) in ωB97M(2) and 0.35 (15%) in CCSD(T). So ωB97M-V missed our pass mark (0.5 eV and 15%). On the 26 reactions by which the slabs' methods were checked, the mean absolute error was 0.72 eV (21% of the mean size) in ωB97M-V, 0.85 (25%) in ωB97M(2) and 0.32 (9.4%) in CCSD(T). On the 3 that burn ligands, the mean absolute error was 1.68 eV (2.7% of the mean size) in ωB97M-V, 1.68 (2.7%) in ωB97M(2) and 0.32 (2.1%) in CCSD(T) (on the 1 that gave a value). No scored case had Rh or Ir.", "enthalpy_at_25_°C_eV": {"ωB97M-V": -74.57, "ωB97M(2)": -74.68}}}, "doses": [{"dose": "Rh(acac)3", "sum": "Rh(acac)3(g) + 33/2 O* → Rh(s) + 6 CO2(g) + 21/2 H2O(g) + 9 C*", "steps": [{"step": "Rh(acac)3(g) → Rh(acac)3*", "rev-vdW-DF2": [-2.85, 0.0, 3.6, 3.6, 3.5], "r²SCAN+rVV10": [-3.71, 0.0, 3.6, 3.6, 3.5], "optB88-vdW": [-2.92, 0.0, 3.6, 3.6, 3.5], "RPBE": [0.83, 0.83, -13.5, -12.0, -10.9]}, {"step": "Rh(acac)3* → Rh(CH3C(O)CHC(CH2)O)(acac)2* + H*", "rev-vdW-DF2": [-1.94, 0.38, 10.1, 10.5, 10.9], "r²SCAN+rVV10": [-2.32, 0.37, 10.1, 10.6, 10.9], "optB88-vdW": [-1.81, 0.46, 9.2, 9.8, 10.3], "RPBE": [-0.57, 0.47, 9.0, 9.7, 10.2], "bonds_at_the_saddle": "C–H 1.50 Å", "log10_prefactor": 13.9}, {"step": "Rh(CH3C(O)CHC(CH2)O)(acac)2* → Rh(acac)2* + CH3C(O)CHC(CH2)O*", "rev-vdW-DF2": [-0.27, 1.0, 2.9, 4.7, 5.9], "r²SCAN+rVV10": [-0.36, 1.04, 2.5, 4.3, 5.6], "optB88-vdW": [-0.15, 1.05, 2.3, 4.2, 5.5], "RPBE": [-0.11, 1.12, 1.6, 3.6, 5.0], "bonds_at_the_saddle": "Rh–O 2.85 Å", "log10_prefactor": 13.5}, {"step": "Rh(acac)2* → Rh(CH3C(O)CHC(CH2)O)(acac)* + H*", "rev-vdW-DF2": [-0.38, 0.31, 10.3, 10.7, 11.0], "r²SCAN+rVV10": [-0.43, 0.32, 10.1, 10.6, 10.9], "optB88-vdW": [-0.35, 0.36, 9.8, 10.3, 10.6], "RPBE": [-0.42, 0.24, 11.0, 11.3, 11.5], "bonds_at_the_saddle": "C–H 1.38 Å", "log10_prefactor": 13.4}, {"step": "Rh(CH3C(O)CHC(CH2)O)(acac)* → Rh(acac)* + CH3C(O)CHC(CH2)O*", "note": "Its top is the highest of several saddles.", "rev-vdW-DF2": [-0.23, 1.28, 0.6, 2.9, 4.5], "r²SCAN+rVV10": [-0.29, 1.29, 0.4, 2.7, 4.4], "optB88-vdW": [-0.09, 1.31, 0.2, 2.6, 4.2], "RPBE": [-0.03, 1.33, 0.0, 2.4, 4.1], "bonds_at_the_saddle": "Rh–O 2.15 Å", "log10_prefactor": 14.1}, {"step": "Rh(acac)* → Rh(CH3C(O)CHC(CH2)O)* + H*", "rev-vdW-DF2": [-0.39, 0.3, 10.7, 11.1, 11.4], "r²SCAN+rVV10": [-0.46, 0.26, 11.1, 11.5, 11.7], "optB88-vdW": [-0.33, 0.32, 10.5, 10.9, 11.2], "RPBE": [-0.24, 0.34, 10.3, 10.8, 11.1], "bonds_at_the_saddle": "C–H 1.40 Å", "log10_prefactor": 13.7}, {"step": "Rh(CH3C(O)CHC(CH2)O)* → Rh* + CH3C(O)CHC(CH2)O*", "rev-vdW-DF2": [0.05, 2.2, 4.0, 5.3], "r²SCAN+rVV10": [-0.01, 0.92, 3.0, 4.7, 5.8], "optB88-vdW": [0.04, 0.96, 2.4, 4.2, 5.5], "RPBE": [0.17, 1.09, 1.2, 3.2, 4.6], "bonds_at_the_saddle": "Rh–C 3.07 Å", "log10_prefactor": 12.7}, {"step": "CH3C(O)CHC(CH2)O* → CH2C(O)CHC(CH2)O* + H*", "times": "3", "rev-vdW-DF2": [-0.44, 0.26, 11.3, 11.6, 11.8], "r²SCAN+rVV10": [-0.57, 0.2, 12.0, 12.2, 12.3], "optB88-vdW": [-0.39, 0.34, 10.5, 10.9, 11.2], "RPBE": [-0.29, 0.38, 10.1, 10.6, 10.9], "bonds_at_the_saddle": "C–H 1.41 Å", "log10_prefactor": 13.9}, {"step": "CH2C(O)CHC(CH2)O* → CH2C(O)CHC(CH)O* + H*", "times": "3", "rev-vdW-DF2": [0.24, 0.77, 6.3, 7.6, 8.4], "r²SCAN+rVV10": [0.24, 0.81, 6.0, 7.2, 8.1], "optB88-vdW": [0.32, 0.86, 5.4, 6.8, 7.8], "RPBE": [0.25, 0.78, 6.3, 7.5, 8.4], "bonds_at_the_saddle": "C–H 1.61 Å", "log10_prefactor": 14.3}, {"step": "CH2C(O)CHC(CH)O* → CH2C(O)CHC(C)O* + H*", "times": "3", "rev-vdW-DF2": [-0.04, 0.64, 8.2, 9.2, 9.9], "r²SCAN+rVV10": [-0.04, 0.69, 7.6, 8.7, 9.5], "optB88-vdW": [0.03, 0.71, 7.4, 8.6, 9.4], "RPBE": [-0.2, 0.48, 9.8, 10.6, 11.1], "bonds_at_the_saddle": "C–H 1.42 Å", "log10_prefactor": 14.8}, {"step": "CH2C(O)CHC(C)O* → CH2C(O)CHCO* + C*", "times": "3", "rev-vdW-DF2": [-1.03, 0.89, 4.2, 5.8, 6.9], "r²SCAN+rVV10": [-1.3, 0.89, 4.2, 5.8, 6.9], "optB88-vdW": [-0.93, 0.95, 3.6, 5.3, 6.5], "RPBE": [-0.67, 1.0, 3.0, 4.8, 6.1], "bonds_at_the_saddle": "C–C 1.82 Å", "log10_prefactor": 13.6}, {"step": "CH2C(O)CHCO* → CHC(O)CHCO* + H*", "times": "3", "rev-vdW-DF2": [0.38, 0.96, 4.5, 6.1, 7.2], "r²SCAN+rVV10": [0.39, 1.02, 3.9, 5.6, 6.7], "optB88-vdW": [0.45, 1.05, 3.6, 5.3, 6.5], "RPBE": [0.35, 0.94, 4.8, 6.3, 7.3], "bonds_at_the_saddle": "C–H 1.59 Å", "log10_prefactor": 14.5}, {"step": "CHC(O)CHCO* → CC(O)CHCO* + H*", "times": "3", "rev-vdW-DF2": [0.04, 0.68, 7.7, 8.8, 9.6], "r²SCAN+rVV10": [0.02, 0.72, 7.3, 8.5, 9.3], "optB88-vdW": [0.1, 0.74, 7.0, 8.3, 9.1], "RPBE": [-0.12, 0.53, 9.3, 10.1, 10.7], "bonds_at_the_saddle": "C–H 1.46 Å", "log10_prefactor": 14.8}, {"step": "CC(O)CHCO* → OCCHCO* + C*", "times": "3", "rev-vdW-DF2": [-0.56, 0.8, 5.5, 7.0, 8.0], "r²SCAN+rVV10": [-0.67, 0.82, 5.3, 6.8, 7.9], "optB88-vdW": [-0.52, 0.84, 5.2, 6.7, 7.8], "RPBE": [-0.46, 0.9, 4.5, 6.1, 7.3], "bonds_at_the_saddle": "C–C 2.14 Å", "log10_prefactor": 14.0}, {"step": "OCCHCO* → CHCO* + CO*", "times": "3", "rev-vdW-DF2": [-0.97, 0.23, 11.4, 11.8, 12.1], "r²SCAN+rVV10": [-0.96, 0.31, 10.6, 11.2, 11.5], "optB88-vdW": [-0.96, 0.26, 11.1, 11.6, 11.9], "RPBE": [-1.18, 0.07, 13.0, 13.1, 13.1], "bonds_at_the_saddle": "C–C 1.78 Å", "log10_prefactor": 13.9}, {"step": "CHCO* → CO* + CH*", "times": "3", "rev-vdW-DF2": [-1.21, 0.3, 10.0, 10.5, 10.9], "r²SCAN+rVV10": [-1.34, 0.27, 10.3, 10.7, 11.1], "optB88-vdW": [-1.17, 0.36, 9.4, 10.0, 10.4], "RPBE": [-1.23, 0.3, 10.0, 10.5, 10.8], "bonds_at_the_saddle": "C–C 1.59 Å", "log10_prefactor": 13.1}, {"step": "CH* → C* + H*", "times": "3", "rev-vdW-DF2": [-0.2, 0.64, 7.6, 8.6, 9.3], "r²SCAN+rVV10": [-0.31, 0.61, 8.0, 9.0, 9.6], "optB88-vdW": [-0.14, 0.74, 6.7, 7.8, 8.7], "RPBE": [-0.11, 0.73, 6.7, 7.9, 8.7], "bonds_at_the_saddle": "C–H 1.39 Å", "log10_prefactor": 14.3}, {"step": "Rh* → Rh(s)", "reaction_energy_eV": {"rev-vdW-DF2": -0.83, "r²SCAN+rVV10": -0.84, "optB88-vdW": -0.76, "RPBE": -0.67}}, {"step": "CO* + O* → CO2*", "times": "6", "rev-vdW-DF2": [0.68, 0.94, 2.1, 3.9, 5.1], "r²SCAN+rVV10": [0.67, 1.07, 0.8, 2.8, 4.1], "optB88-vdW": [0.71, 0.95, 2.0, 3.8, 5.0], "RPBE": [0.76, 0.96, 2.0, 3.7, 5.0], "bonds_at_the_saddle": "O–C 1.75 Å", "log10_prefactor": 12.1}, {"step": "CO2* → CO2(g)", "times": "6", "rev-vdW-DF2": [0.43, 0.43, 11.8, 12.6, 13.1], "r²SCAN+rVV10": [0.75, 0.75, 8.4, 9.8, 10.7], "optB88-vdW": [0.4, 0.4, 12.2, 12.9, 13.1], "RPBE": [-0.47, 0.0, 13.0, 13.1, 13.1], "log10_prefactor": 16.4}, {"step": "H* + O* → OH*", "times": "21", "rev-vdW-DF2": [-0.03, 0.83, 4.2, 5.7, 6.7], "r²SCAN+rVV10": [0.03, 0.97, 2.7, 4.4, 5.6], "optB88-vdW": [-0.06, 0.85, 3.9, 5.5, 6.5], "RPBE": [-0.17, 0.78, 4.7, 6.1, 7.1], "bonds_at_the_saddle": "O–H 1.44 Å", "log10_prefactor": 13.0}, {"step": "2 OH* → H2O* + O*", "times": "21/2", "rev-vdW-DF2": [0.34, 0.34, 9.6, 10.1, 10.4], "r²SCAN+rVV10": [0.41, 0.41, 8.8, 9.4, 9.9], "optB88-vdW": [0.37, 0.37, 9.5, 10.0, 10.3], "RPBE": [0.29, 0.29, 9.6, 10.1, 10.4], "bonds_at_the_saddle": "O–H 1.03 Å, H–O 1.56 Å", "log10_prefactor": 13.1}, {"step": "H2O* → H2O(g)", "times": "21/2", "rev-vdW-DF2": [0.52, 0.52, 9.7, 10.5, 11.0], "r²SCAN+rVV10": [0.65, 0.65, 8.3, 9.3, 10.0], "optB88-vdW": [0.53, 0.53, 9.6, 10.4, 10.9], "RPBE": [0.12, 0.12, 13.0, 13.1, 13.1], "log10_prefactor": 15.0}]}, {"dose": "O2", "sum": "69/4 O2(g) + 9 C* → 9 CO2(g) + 33/2 O*", "steps": [{"step": "O2(g) → O2*", "times": "69/4", "rev-vdW-DF2": [-1.94, 0.0, 5.2, 5.1, 5.1], "r²SCAN+rVV10": [-1.91, 0.0, 5.2, 5.1, 5.1], "optB88-vdW": [-1.97, 0.0, 5.2, 5.1, 5.1], "RPBE": [-1.27, 0.0, 5.2, 5.1, 5.1]}, {"step": "O2* → 2 O*, with no saddle by assumption", "times": "69/4", "note": "Many starts of O2* fell apart as they relaxed on the learned potential PET-MAD, so the simulation lets it split and rejoin with no saddle, beside any path that has one. DFT didn't test that.", "reaction_energy_eV": {"rev-vdW-DF2": -2.43, "r²SCAN+rVV10": -2.73, "optB88-vdW": -2.43, "RPBE": -2.09}}, {"step": "C* + O* → CO*", "times": "9", "rev-vdW-DF2": [-0.24, 1.76, -6.1, -2.8, -0.5], "r²SCAN+rVV10": [-0.05, 1.95, -8.1, -4.5, -2.0], "optB88-vdW": [-0.37, 1.76, -6.1, -2.8, -0.5], "RPBE": [-0.64, 1.67, -5.1, -2.0, 0.2], "bonds_at_the_saddle": "C–O 1.87 Å", "log10_prefactor": 12.6}, {"step": "CO* + O* → CO2*", "times": "9", "values": "as above"}, {"step": "CO2* → CO2(g)", "times": "9", "values": "as above"}]}]}, "competing_reactions": {"fastest_steps_of_each_reactant_and_ligand": {"Rh(acac)3*": [{"step": "Rh(acac)3* → Rh(CH3C(O)CHC(CH2)O)(acac)2* + H*", "values": "as above"}, {"step": "Rh(acac)3* → Rh(acac)2* + acac*", "note": "Its top is the highest of several saddles.", "rev-vdW-DF2": [-1.78, 0.63, 6.5, 7.6, 8.4], "r²SCAN+rVV10": [-2.08, 0.64, 6.5, 7.6, 8.4], "optB88-vdW": [-1.6, 0.66, 6.2, 7.4, 8.2], "RPBE": [-0.65, 0.81, 4.7, 6.1, 7.2], "bonds_at_the_saddle": "Rh–O 2.06 Å", "log10_prefactor": 13.2}, {"step": "Rh(acac)3* + O* → Rh(CH3C(O)CHC(CH2)O)(acac)2* + OH*", "rev-vdW-DF2": [-1.97, 0.86, 4.3, 5.8, 6.8], "r²SCAN+rVV10": [-2.3, 0.94, 3.5, 5.1, 6.2], "optB88-vdW": [-1.87, 0.91, 3.9, 5.4, 6.4], "RPBE": [-0.74, 0.75, 5.5, 6.8, 7.6], "bonds_at_the_saddle": "C–H 1.35 Å, H–O 1.36 Å", "log10_prefactor": 13.3}, {"step": "Rh(acac)3* → Rh(acac)3(g)", "rev-vdW-DF2": [2.85, 2.85, -9.2, -3.7, 0.0], "r²SCAN+rVV10": [3.71, 3.71, -18.3, -11.2, -6.4], "optB88-vdW": [2.92, 2.92, -9.9, -4.3, -0.5], "RPBE": [-0.83, 0.0, 13.0, 13.1, 13.1], "log10_prefactor": 21.4}], "O2*": [{"step": "O2* → 2 O*", "rev-vdW-DF2": [-2.43, 0.05, 12.0, 12.1, 12.1], "r²SCAN+rVV10": [-2.73, 0.03, 12.1, 12.2, 12.2], "optB88-vdW": [-2.43, 0.04, 12.0, 12.1, 12.1], "RPBE": [-2.09, 0.08, 11.7, 11.8, 11.9], "bonds_at_the_saddle": "O–O 1.38 Å", "log10_prefactor": 12.5}, {"step": "O2* → O2(g)", "rev-vdW-DF2": [1.94, 1.94, -3.6, -0.2, 2.2], "r²SCAN+rVV10": [1.91, 1.91, -3.3, 0.1, 2.5], "optB88-vdW": [1.97, 1.97, -4.0, -0.4, 2.0], "RPBE": [1.27, 1.27, 3.4, 5.7, 7.2], "log10_prefactor": 16.9}], "acac*": [{"step": "acac* → CH3C(O)CHC(CH2)O* + H*", "rev-vdW-DF2": [-0.43, 0.29, 10.1, 10.4, 10.6], "r²SCAN+rVV10": [-0.61, 0.18, 11.2, 11.3, 11.4], "optB88-vdW": [-0.36, 0.39, 9.0, 9.5, 9.8], "RPBE": [-0.03, 0.65, 6.2, 7.2, 7.9], "bonds_at_the_saddle": "C–H 1.43 Å", "log10_prefactor": 12.9}, {"step": "acac* + O* → CH3C(O)CHC(CH2)O* + OH*", "rev-vdW-DF2": [-0.46, 0.86, 4.3, 5.6, 6.6], "r²SCAN+rVV10": [-0.58, 0.91, 3.8, 5.2, 6.2], "optB88-vdW": [-0.43, 0.87, 4.2, 5.6, 6.6], "RPBE": [-0.2, 0.94, 3.4, 4.9, 6.0], "bonds_at_the_saddle": "C–H 1.41 Å, H–O 1.20 Å", "log10_prefactor": 13.2}]}, "the_precursor_alone": {"about": "One dose and purge of the precursor on the clean face at 400 °C, in rev-vdW-DF2's simulation.", "gases_given_off_less_taken_up_per_nm2": {"H2(g)": 8.1, "CO(g)": 4.6, "Rh(acac)3(g)": -0.77}, "left_on_each_nm2": {"C*": 6.9}, "one_of_its_routes": "Rh(acac)3(g) → Rh(s) + 6 CO(g) + 21/2 H2(g) + 9 C*", "steps": [{"step": "Rh(acac)3(g) → Rh(acac)3*", "values": "as above"}, {"step": "Rh(acac)3* → Rh(CH3C(O)CHC(CH2)O)(acac)2* + H*", "values": "as above"}, {"step": "Rh(CH3C(O)CHC(CH2)O)(acac)2* → Rh(acac)2* + CH3C(O)CHC(CH2)O*", "values": "as above"}, {"step": "Rh(acac)2* → Rh(CH3C(O)CHC(CH2)O)(acac)* + H*", "values": "as above"}, {"step": "Rh(CH3C(O)CHC(CH2)O)(acac)* → Rh(acac)* + CH3C(O)CHC(CH2)O*", "values": "as above"}, {"step": "Rh(acac)* → Rh(CH3C(O)CHC(CH2)O)* + H*", "values": "as above"}, {"step": "Rh(CH3C(O)CHC(CH2)O)* → Rh* + CH3C(O)CHC(CH2)O*", "values": "as above"}, {"step": "CH3C(O)CHC(CH2)O* → CH2C(O)CHC(CH2)O* + H*", "times": "3", "values": "as above"}, {"step": "CH2C(O)CHC(CH2)O* → CH2C(O)CHC(CH)O* + H*", "times": "3", "values": "as above"}, {"step": "CH2C(O)CHC(CH)O* → CH2C(O)CHC(C)O* + H*", "times": "3", "values": "as above"}, {"step": "CH2C(O)CHC(C)O* → CH2C(O)CHCO* + C*", "times": "3", "values": "as above"}, {"step": "CH2C(O)CHCO* → CHC(O)CHCO* + H*", "times": "3", "values": "as above"}, {"step": "CHC(O)CHCO* → CC(O)CHCO* + H*", "times": "3", "values": "as above"}, {"step": "CC(O)CHCO* → OCCHCO* + C*", "times": "3", "values": "as above"}, {"step": "OCCHCO* → CHCO* + CO*", "times": "3", "values": "as above"}, {"step": "CHCO* → CO* + CH*", "times": "3", "values": "as above"}, {"step": "CO* → CO(g)", "times": "6", "rev-vdW-DF2": [2.12, 2.12, -6.1, -2.3, 0.3], "r²SCAN+rVV10": [2.33, 2.33, -8.4, -4.2, -1.3], "optB88-vdW": [2.06, 2.06, -5.5, -1.8, 0.7], "RPBE": [1.66, 1.66, -1.3, 1.7, 3.7], "log10_prefactor": 16.3}, {"step": "CH* → C* + H*", "times": "3", "values": "as above"}, {"step": "2 H* → H2*, with no saddle by assumption", "times": "21/2", "note": "Many starts of H2* fell apart as they relaxed on the learned potential PET-MAD, so the simulation lets it split and rejoin with no saddle, beside any path that has one. DFT didn't test that.", "reaction_energy_eV": {"r²SCAN+rVV10": 1.2, "optB88-vdW": 0.89, "RPBE": 0.8}}, {"step": "H2* → H2(g)", "times": "21/2", "rev-vdW-DF2": [0.05, 0.05, 11.3, 11.2, 11.2], "r²SCAN+rVV10": [0.08, 0.08, 11.0, 11.0, 11.0], "optB88-vdW": [0.07, 0.07, 11.1, 11.1, 11.1], "RPBE": [-0.05, 0.0, 12.4, 12.1, 11.9], "log10_prefactor": 11.7}, {"step": "Rh* → Rh(s)", "values": "as above"}]}, "by_thermodynamics": {"about": "Each reactant's most favourable overall reaction by itself or with the film, whatever its rate, among the calculated solids and this network's gases, by rev-vdW-DF2's free energy at 300 °C.", "Rh(acac)3": {"reaction": "Rh(acac)3(g) → Rh(s) + 27/4 C(s) + 3 CO2(g) + 21/4 CH4(g)", "electronic energy, and free energy at 200, 300 and 400 °C with each gas at 1 bar, in eV": {"rev-vdW-DF2": [-4.12, -9.22, -10.18, -11.11], "r²SCAN+rVV10": [-3.84, -8.94, -9.89, -10.83], "optB88-vdW": [-4.01, -9.11, -10.07, -11.0], "RPBE": [-4.95, -10.05, -11.01, -11.94]}, "agreement": "The functionals agree on the sign at 300 °C, where they differ by up to 1.12 eV, or 11% of its mean size."}, "O2": {"reaction": "Rh(s) + O2(g) → RhO2(s)", "electronic energy, and free energy at 200, 300 and 400 °C with each gas at 1 bar, in eV": {"rev-vdW-DF2": [-2.83, -1.84, -1.65, -1.45], "r²SCAN+rVV10": [-3.03, -2.04, -1.85, -1.66], "optB88-vdW": [-3.05, -2.07, -1.87, -1.68], "RPBE": [-1.83, -0.85, -0.65, -0.46]}, "agreement": "The functionals agree on the sign at 300 °C, where they differ by up to 1.22 eV, or 81% of its mean size."}}, "decomposition_in_the_gas": {"method": "Single points in Gaussian bases in our DFT code, on PBE0-D3(BJ) structures, for the single steps that a search with the learned potential OrbMol-v2 found likeliest. Saddles have transition-state theory's rates, and bonds that break without one a ceiling, from rejoining at every collision. The rates are for 10 Pa of the vapour in 100 Pa of N2, and are forward ones alone, so less is lost where the products rejoin. Surfaces, chains and routes of several steps aren't counted, and can be far faster. Against 5 measured rates of silanes' and aluminium alkyls' eliminations at high pressure, the rates were off by a mean factor of 18.1 in ωB97M-V, 19.8 in PBE0-D3(BJ) and 86.0 in r²SCAN-D4. As free-energy barriers, in ωB97M-V, 8 differences between them of over 0.2 eV (0.68 on average) were 29% off, and 100% had the right sign. So ωB97M-V missed our pass mark (tenfold, with differences under 50% off and 85% right in sign). No transition metal's rate was checked, nor the slowing at low pressure. These rates aren't in the simulation.", "Rh(acac)3": {"fastest_at_400_°C": "Rh(acac)3 → Rh(acac)2 + acac", "log10 of a ceiling on the calculated channels' forward rate per second at 200, 300 and 400 °C": {"ωB97M-V": [-8.3, -3.0, 0.8], "PBE0-D3(BJ)": [-8.3, -2.9, 0.8], "r²SCAN-D4": [-11.1, -5.8, -1.7], "ωB97M(2)": [-11.8, -5.9, -1.7]}}, "O2": {"fastest_at_400_°C": "O2 → 2 O", "log10 of a ceiling on the calculated channels' forward rate per second at 200, 300 and 400 °C": {"ωB97M-V": [-48.3, -38.7, -32.0], "PBE0-D3(BJ)": [-49.1, -39.4, -32.5], "r²SCAN-D4": [-51.4, -41.2, -34.1], "ωB97M(2)": [-47.9, -38.4, -31.7], "CCSD(T)": [-45.8, -36.6, -30.2]}}}}, "simulated_growth": {"about": "Simulated every 25 °C. Growth is the metal's atoms a nm² in the last cycle, and counts from 0.15. It's unlimited, as in chemical vapour deposition, if it's over 30 or if a dose of the precursor by itself still deposits over a quarter as much after 200 to 1,900 s of it, on the shared steps, which lack any traps or routes that this cycle's add. That deposit may then still be changing, by tenfold or more. What one reactant deposits otherwise is named at about that share, and etching is a net loss of the metal. Such rates assume an endless supply of gas. Self-limited growth needn't be saturated, since the cycle may clear the residues that stop a reactant by itself. A window is where growth is self-limited, the metal's share of the deposit is within 9 at.% of the film's, the precursor doesn't go on depositing with its residues, and no foreign solid is named. One is named only if it's favoured at the end of every dose (in unlimited growth, of the precursor's), among the elements and the incomplete set of compounds, nearly all binary, that were calculated. The face also has to hold over one atom a nm² of each of its foreign elements, even if only in whole ligands, so a solid may be favoured within a window too. Of several, the one that gains most for each of its atoms is named, though another may be more stable. All four functionals put every checked deposition from a halide, a carbonyl or RuO4 too far uphill, by about half of its enthalpy's mean size, so a lack of growth, or etching, may be false even where they agree.", "doubt": "The precursor's carbon has no sink in the model's main runs, so any that stays shuts the face, and limits the growth by assumption. A lack of deposition by the precursor alone, or a window's upper end, is therefore no sign that it's stable. In the other limit, if its carbon can also become graphite with no barrier, which may be too easy, the precursor alone first goes on depositing at 225 °C in rev-vdW-DF2. Only bare C atoms and chains become graphite, so any other fragments can jam the face, and delay that by over 100 K. RhO2 leaves as fast as its vapour pressure in the model allows at 350 to 425 °C in RPBE. That rate is an upper bound, and the pressure can be several powers of ten off, so any etching, onset or end of growth there is unsure. Up to 400 °C the film is etched as RhO2 in only some functionals (375 to 400 °C in RPBE), so that may be their error. At 375 °C that gas's vapour pressure is about 1e-17 Pa in rev-vdW-DF2, 1e-23 Pa in r²SCAN+rVV10, 1e-18 Pa in optB88-vdW and 1e-5 Pa in RPBE. Near or below the simulated amounts of O*, DFT's layers rebuild the face or react, so their saturation is unsure, and a real face may go on reacting. Whether rev-vdW-DF2 has a window rests on which adsorbates are assumed to crowd each other.", "rev-vdW-DF2": {"outcomes": {"50 to 100 °C": "no growth of Rh, with solid RhO2 favoured", "125 °C": "self-limited growth, with solid RhO2 favoured", "150 to 650 °C": "self-limited growth"}, "°C": [100, 150, 200, 250, 300, 350, 400], "Rh in a cycle": [0, 0.67, 0.84, 0.84, 0.83, 0.8, 0.77], "Rh from the precursor alone, with no sink for its carbon": [0.0056, 0, 0, 0, 0, 0, 0], "Rh from the precursor alone, if its residues can form solids, and its carbon graphite, with no barrier": [0.0091, 0, 0.086, 1.6, 15, 110, 430], "C left in broken ligands by its first dose": [8.5, 10, 7.5, 7.3, 7.1, 6.9, 6.9], "at_100_°C_where_the_cycles_give_no_growth": {"left_on_each_nm2": {"O*": 10, "RhO(acac)*": 1.5, "CC(O)CHC(O)O*": 0.23, "Rh(CH3C(O)CHC(CH2)O)(acac)*": 0.22}, "most_limiting_step": "The face is still slowly filling with O, of which the doses remove less than they bring."}}, "r²SCAN+rVV10": {"outcomes": {"50 to 125 °C": "no growth of Rh, with solid RhO2 favoured", "150 to 650 °C": "self-limited growth"}, "°C": [100, 150, 200, 250, 300, 350, 400], "Rh in a cycle": [0, 0.6, 0.84, 0.84, 0.83, 0.81, 0.81], "Rh from the precursor alone, with no sink for its carbon": [0, 0, 0, 0, 0, 0, 0], "Rh from the precursor alone, if its residues can form solids, and its carbon graphite, with no barrier": [0.0052, 0, 0.01, 0.28, 4.2, 33, 180], "C left in broken ligands by its first dose": [8.3, 10, 11, 7.5, 7.3, 6.9, 6.9], "at_125_°C_where_the_cycles_give_no_growth": {"left_on_each_nm2": {"O*": 12, "RhO(acac)*": 2.0, "CC(O)CHC(O)O*": 0.056}, "most_limiting_step": "Rh(acac)* → Rh(CH3C(O)CHC(CH2)O)* + H*, in the dose and purge of O2. Its barrier on the bare face is 0.26 eV. Made ten times faster both ways, it raises the growth a few cycles later from 7.2e-07 to 6.7e-06, the most of 44 tried that pile up no residue. Over the last 20 of 200 more cycles the mean growth is 4e-06 with that haste, and 4.1e-07 without."}}, "optB88-vdW": {"outcomes": {"50 to 125 °C": "no growth of Rh, with solid RhO2 favoured", "150 to 650 °C": "self-limited growth"}, "°C": [100, 150, 200, 250, 300, 350, 400], "Rh in a cycle": [0, 0.51, 0.84, 0.84, 0.83, 0.82, 0.82], "Rh from the precursor alone, with no sink for its carbon": [0, 0, 0, 0, 0, 0, 0], "Rh from the precursor alone, if its residues can form solids, and its carbon graphite, with no barrier": [0, 0.0072, 0.17, 3.5, 37, 300, 1300], "C left in broken ligands by its first dose": [7.9, 9.2, 7.5, 7.2, 7.1, 6.9, 6.9], "at_125_°C_where_the_cycles_give_no_growth": {"left_on_each_nm2": {"O*": 10, "RhO(acac)*": 2.0, "CC(O)CHC(O)O*": 0.058}, "most_limiting_step": "Rh(acac)* → Rh(CH3C(O)CHC(CH2)O)* + H*, in the dose and purge of O2. Its barrier on the bare face is 0.32 eV. Made ten times faster both ways, it raises the growth a few cycles later from 7e-07 to 6.9e-06, the most of 46 tried that pile up no residue. Over the last 20 of 200 more cycles the mean growth is 1.6e-06 with that haste, and 1.6e-07 without."}}, "RPBE": {"outcomes": {"50 to 100 °C": "no growth of Rh, with solid RhO2 favoured", "125 to 350 °C": "no growth of Rh", "375 to 650 °C": "etching"}, "°C": [100, 150, 200, 250, 300, 350, 400], "Rh in a cycle": [0, 0, 0, 0, 0, -0.065, -2.2], "Rh from the precursor alone, with no sink for its carbon": [0, 0, 0, 0, 0, 0, 0], "Rh from the precursor alone, if its residues can form solids, and its carbon graphite, with no barrier": [0, 0, 0, 0, 0, 0, 0], "C left in broken ligands by its first dose": [0, 0, 0, 0, 0, 0, 0], "at_350_°C_where_the_cycles_give_no_growth": {"left_on_each_nm2": {"O*": 7.8}}}, "rev-vdW-DF2, if every adsorbate crowds every other": {"50 to 75 °C": "no growth of Rh, with solid RhO2 favoured", "100 to 125 °C": "no growth of Rh, with solid C favoured", "150 to 350 °C": "no growth of Rh, with solid RhO2 favoured", "375 to 550 °C": "no growth of Rh", "575 to 650 °C": "self-limited growth"}}, "one_simulated_cycle": {"about": "Cycle 3 of rev-vdW-DF2's simulation at 275 °C, on each nm². Only the largest amounts are given.", "doses": [{"dose": "Rh(acac)3", "gases_given_off_less_taken_up": {"H2O(g)": 6.8, "CO2(g)": 3.2, "H2(g)": 2.0, "CO(g)": 1.8, "Rh(acac)3(g)": -0.83}, "left_after_its_purge": {"C*": 7.5}}, {"dose": "O2", "gases_given_off_less_taken_up": {"O2(g)": -12, "CO2(g)": 7.5}, "left_after_its_purge": {"O*": 10}}]}, "simulated_window_up_to_400_°C": {"rev-vdW-DF2": "150 to 400 °C", "r²SCAN+rVV10": "150 to 400 °C", "optB88-vdW": "150 to 400 °C", "RPBE": "none", "agreement": "The functionals disagree on whether there is one.", "rev-vdW-DF2, if every adsorbate crowds every other": "none", "what the precursor's own deposition leaves of each window if its carbon can also become graphite with no barrier": {"rev-vdW-DF2": "150 to 200 °C", "r²SCAN+rVV10": "150 to 225 °C", "optB88-vdW": "150 to 200 °C"}, "caveat": "Within rev-vdW-DF2's window, a long dose of the precursor by itself favours solid C. It might go on decomposing on that solid, which the model can't show, so a real window may end far lower.", "solids_within_a_cycle": "At 275 °C rev-vdW-DF2 favours solid C after Rh(acac)3, by 0.67 eV an atom; and RhO2 after O2, by 0.46 eV an atom. The model keeps such atoms on top, for another dose to remove, so a real film may be less pure, or that solid.", "self-limited growth, without the window's other conditions": {"rev-vdW-DF2": "125 to 400 °C", "r²SCAN+rVV10": "150 to 400 °C", "optB88-vdW": "150 to 400 °C", "RPBE": "none"}}}